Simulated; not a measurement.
{"formula": "Mo2C", "space_group": "R-3m", "property": "plasma frequency and Fermi velocity", "method": {"name": "r²SCAN", "program": "The DFT code and BoltzTraP2 26.3.1", "known_error": "In our tests on 28 metals, its plasma frequencies missed the measured ones by 13% in the median and were mostly too high, most of all in the magnets Fe and FeSn, at 1.7 and 2.6 times the measured."}, "notes": ["BoltzTraP2 interpolated the bands from 512 irreducible k-points. The sums over the Fermi surface are at 300 K, without spin–orbit coupling. The plasma frequency is Drude's, unscreened. All electrons are taken to have one mean free path λ, which isn't calculated. Correlations that make electrons heavier are left out."], "values": {"plasma_frequency_eV": 6.08, "rms_fermi_velocity_1e5_m_per_s": 5.97, "resistivity_times_mean_free_path_1e-16_ohm_m2": 8.26, "lowest_plasma_frequency_eV": 5.24, "highest_plasma_frequency_eV": 6.46, "resistivity_times_mean_free_path_along_best_axis_1e-16_ohm_m2": 7.34, "resistivity_times_mean_free_path_along_worst_axis_1e-16_ohm_m2": 11.0}, "structure": {"cell": {"a": 2.979, "c": 14.483}, "sites": [["Mo", "6c", 0, 0, 0.2484], ["C", "3a", 0, 0, 0]], "relaxed_in": "r²SCAN", "starting_structure": "a calculated one from the Alexandria database"}, "ground_state": {"method": "r²SCAN", "program": "dft", "energy_above_hull_meV_per_atom": 69, "magnetic_order": "none"}, "notes_on_the_results": {"notes": ["The plasma frequency is 6.46 eV in the ab plane and 5.24 along c, with a root mean square of 6.08. On their own k-mesh, these sums have 0.49 states per eV and atom at the Fermi level.", "The resistivity times λ is 7.34 × 10⁻¹⁶ Ω m² in the ab plane and 11.0 along c, with a harmonic mean of 8.26.", "The remaining notes are on the crystal's structure and ground state.", "The crystal lies 69 meV per atom above another structure of this formula, one from the Materials Project in space group Pbcn."]}, "run_times": {"this_property": ["r²SCAN single point with band energies, 3 runs (3 atoms, 1,323 k-points): from 8 s (bands at 213 k-points) to 12 s (bands at 320 k-points) on 4 vCPUs (AMD EPYC), summing to 30 s.", "BoltzTraP2, band interpolation and Boltzmann transport, 2 runs (3 atoms, 4 bands): 10 s (213 irreducible k-points) and 10 s (512 irreducible k-points) on 4 vCPUs (Intel Xeon).", "Together these used 3.3 vCPU-minutes."]}}